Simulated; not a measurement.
{"formula": "Y7Co2Te2", "space_group": "Imm2", "property": "magnetic moments under pressure", "method": {"name": "r²SCAN, from cells of slightly less and more volume with the shape and atoms relaxed, at 0 K", "program": "dft", "known_error": "In our tests of r²SCAN on three strongly magnetic metals, the net moment's fall with pressure was within 12% of the measured one in two of them, but three times too small in YFe₂, and in 29 crystals whose d ln m/d ln V was 1 or more, another meta-GGA found no magnetic order in half, and typically differed by a factor of two in the rest."}, "notes": ["The values leave out spin–orbit coupling.", "The remaining notes are on the crystal's structure and ground state.", "r²SCAN can give a metal moments that are too large, or that the real one lacks, and can choose the wrong order."], "values": {"log_moment_slope_with_log_volume": 1.35, "hydrostatic_bulk_modulus_GPa": 58.5}, "structure": {"cell": {"a": 3.856, "b": 15.886, "c": 9.646}, "sites": [["Y", "2a", 0, 0, 0], ["Y", "4d", 0, 0.1289, 0.4162], ["Y", "4d", 0, 0.312, 0.6194], ["Y", "4d", 0, 0.3551, 0.2683], ["Co", "4d", 0, 0.2415, 0.9168], ["Te", "2a", 0, 0, 0.6654], ["Te", "2b", 0, 0.5, 0.7573]], "relaxed_in": "r²SCAN", "starting_structure": "a calculated one, made by putting other elements into a structure from the Materials Project or the Crystallography Open Database and relaxing it with the learned potential PET-OMat"}, "ground_state": {"method": "r²SCAN", "program": "dft", "energy_above_hull_meV_per_atom": 14, "magnetic_order": "antiferromagnetic"}, "notes_on_the_results": {"notes": ["With 2% less and more volume (steps of 0.02 in ln V), and the shape and atoms relaxed, in the same magnetic order, the pressure changes by +1.22 and −1.13 GPa, which is a bulk modulus of 58.5 GPa. Each 1% of volume changes a by 0.32%, b by 0.32% and c by 0.36%.", "The integral of the spin density's size, which is 0.53 μB per atom, changes by −2.82% when squeezed and by +2.59% when stretched, so d ln m/d ln V is 1.35."]}, "run_times": {"this_property": ["r²SCAN relaxation in a fixed cell, 6 runs (11 atoms, 320 k-points, spin-polarised): from 2.5 min (2 steps) to 3.6 min (4 steps) on 16 vCPUs (AMD EPYC), summing to 19 min."]}}